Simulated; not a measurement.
{"formula": "SrYAuTe3", "space_group": "P2_1/m", "property": "lattice thermal conductivity", "of": {"temperature_K": 600}, "method": {"name": "the phonons' Boltzmann equation by relaxation times, with three-phonon and isotope scattering, and wave-like tunnelling between branches, on forces from r²SCAN+rVV10", "program": "The DFT code and phono3py 4.13, with our own scripts for the force constants", "known_error": "In our tests near 300 K, some in PBEsol, crystals that were too anharmonic for this method or had imaginary modes came out at 0.3 to 4 times the measured value."}, "notes": ["The crystal is taken as perfectly ordered, and any mixing of its elements on one kind of site, as in a solid solution, would usually lower the conductivity, and greatly if their masses differ widely.", "An element's sites are numbered in the order in which the structure lists them.", "The values leave out spin–orbit coupling.", "The remaining notes are on the crystal's structure and ground state.", "Without spin–orbit coupling, a narrow gap in r²SCAN+rVV10 of a compound of Sb, Te, Hg or Tl can be too wide as well as too narrow.", "With spin–orbit coupling a gap in r²SCAN+rVV10 is usually too narrow, so it needn't be nearer the real one than the gap without."], "caution": "Some of these results are doubtful; see the notes after them.", "values": {"conductivity_W_per_m_K": null}, "structure": {"cell": {"a": 8.578, "b": 4.353, "c": 10.217, "beta": 104.07}, "sites": [["Sr", "2e", 0.2099, 0.25, 0.2756], ["Y", "2e", 0.6832, 0.25, 0.1679], ["Au", "2e", 0.0859, 0.25, 0.5896], ["Te", "2e", 0.076, 0.25, 0.8595], ["Te", "2e", 0.5748, 0.25, 0.8529], ["Te", "2e", 0.7264, 0.25, 0.4704]], "relaxed_in": "r²SCAN+rVV10", "starting_structure": "a calculated one from the Alexandria database"}, "ground_state": {"method": "r²SCAN+rVV10", "program": "dft", "energy_above_hull_meV_per_atom": 13, "magnetic_order": "none"}, "notes_on_the_results": {"notes": ["The conductivity isn't settled, since the fitted force constants give imaginary phonons, among them one of 6i cm⁻¹ at Γ, moving the atoms mostly along b, with 71% of its kinetic energy on Au and 19% on Te (10% on Te1), which may be the fit's error or a real instability.", "With the imaginary modes simply left out, phono3py gives 0.26 W/(m K) at 600 K, as a mean over directions, with principal values from 0.20 to 0.34. That is by relaxation times and tunnelling, and without four-phonon scattering. It may be far off, and counts as no value. In our test in DFT, five real crystals with modes of up to 110i cm⁻¹ came out at 0.3 to 1.9 times their measured conductivities.", "In its harmonic spectrum, by frozen waves, a mode at Γ or on the zone's boundary is too soft, beside the calculation's noise, to be sure of its frequency or that it's real."]}, "run_times": {"this_property": ["Drawing of randomly displaced supercells: 1 s on 4 vCPUs (AMD EPYC).", "r²SCAN+rVV10 single point, 122 runs: from 9 s (36 atoms, 2×2×2 k-mesh) to 75 s (60 atoms, 2×2×2 k-mesh) on 16 vCPUs, summing to 52 min.", "r²SCAN DFPT permittivity and Born charges with their ground state (12 atoms, 100 k-points, further k-points of its own for the field's response): 3.1 min on 16 vCPUs (Intel Xeon).", "phono3py, harmonic phonons, after a fit of force constants to given forces (12 atoms, 735 q-points): 62 s on 16 vCPUs (Intel Xeon).", "phono3py, phonon Boltzmann transport by relaxation times with three-phonon scattering, after a fit of force constants to given forces (12 atoms, 735 q-points): 3.5 min on 16 vCPUs (Intel Xeon).", "Together these used 16 vCPU-hours."]}}